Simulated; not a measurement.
{"formula": "Rb2MgVBr6", "space_group": "R-3m", "property": "relaxed structure and formation energy", "method": {"name": "r²SCAN+U+rVV10 (U = 1 eV on V)", "program": "dft", "known_error": "On oxides and halides with a U in our tests, it missed measured formation enthalpies by 0.03 eV per atom and volumes by 2% on average. Its competing phases and elements may have used any of our builds. Put on one zero, their energies agreed within 0.13 meV per atom in nine of ten, but about one magnetic run in fifty ended in another state."}, "notes": ["A learned potential took the relaxation's first steps, and DFT finished it. No distortion of lower symmetry was looked for, except any that an order of spins or orbitals brings, so the crystal may be unstable against one.", "The hull is built from a list of measured and predicted phases of these elements, in the same method. Most of those were relaxed by a learned potential and then loosely by DFT, which in a few left the potential's cell as it was.", "The energies of the metals with a U, and of O₂, F₂ and Cl₂, each have a shift that is fitted to measured formation enthalpies.", "A label such as Rb1 counts that element's sites, in the structure's order.", "The formation energy is relative to bcc Rb, hcp Mg, V's fitted energy and solid Br₂.", "Our list of phases has no other structure of this formula, so none was compared.", "Its gap is called direct or indirect in the zone of the magnetic cell, which is twice as large as the crystal's primitive cell and folds its bands.", "In our tests on five chlorides and bromides, the gap in r²SCAN with a U was up to 1.5 eV too narrow.", "r²SCAN+U+rVV10 can choose the wrong magnetic order, or give one to a crystal that really has none."], "structure": {"cell": {"a": 7.44, "c": 37.439}, "sites": [["Rb", "6c", 0, 0, 0.1226], ["Rb", "6c", 0, 0, 0.2926], ["Mg", "3a", 0, 0, 0], ["Mg", "3b", 0, 0, 0.5], ["V", "6c", 0, 0, 0.415], ["Br", "18h", 0.1642, 0.8358, 0.4572], ["Br", "18h", 0.1669, 0.8331, 0.6257]], "relaxed_in": "r²SCAN+U+rVV10 (U = 1 eV on V)", "before_relaxation": {"source": "a calculated one from the Alexandria database", "space_group": "R-3m", "cell": {"a": 7.596, "c": 38.111}, "sites": [["Rb", "6c", 0, 0, 0.1201], ["Rb", "6c", 0, 0, 0.2937], ["Mg", "3a", 0, 0, 0], ["Mg", "3b", 0, 0, 0.5], ["V", "6c", 0, 0, 0.4147], ["Br", "18h", 0.1599, 0.8401, 0.4563], ["Br", "18h", 0.1661, 0.8339, 0.6258]]}}, "values": {"formation_energy_eV_per_atom": -1.68, "energy_above_hull_meV_per_atom": 23, "band_gap_eV": 2.83, "gap_is_direct": true, "least_direct_gap_eV": 2.83, "density_g_per_cm3": 4.03, "volume_Å3_per_atom": 29.91, "magnetic_order": "antiferromagnetic", "kind_of_order_is_decided_in_this_method": true, "net_moment_μB_per_formula_unit": 0.0, "dimensions_of_bonding": 3, "is_polar": false, "nearest_neighbours_Å": {"Mg–Br": 2.64, "V–Br": 2.64, "Rb–Br": 3.72}, "neighbours": {"Rb1": "12 Br (6 at 3.72, 3 at 3.73 and 3 at 3.92 Å) [RbBr₁₂ anticuboctahedron]", "Rb2": "12 Br (6 at 3.72, 3 at 3.74 and 3 at 3.80 Å) [RbBr₁₂ cuboctahedron]", "Mg1 and Mg2": "6 Br at 2.64 to 2.65 Å [MgBr₆ octahedron]", "V": "6 Br at 2.64 Å [VBr₆ octahedron]", "Br1 and Br2": "1 V at 2.64 Å, 1 Mg at 2.64 to 2.65 Å and 4 Rb at 3.72 to 3.92 Å"}, "shortest_distances_of_other_pairs_Å": {"Mg–V": 3.18}, "lowest_mixture_of_other_formulas": [{"formula": "RbMgBr3", "space_group": "P6_3/mmc", "share_of_atoms": 0.5, "formation_energy_eV_per_atom": -1.848, "structure_is_by_analogy": true}, {"formula": "RbVBr3", "space_group": "P6_3/mmc", "share_of_atoms": 0.5, "formation_energy_eV_per_atom": -1.558, "structure_is_from": "the Materials Project"}], "energy_above_that_mixture_meV_per_atom": 23}, "notes_on_the_results": {"notes": ["Through its 6 Br, Mg1 shares corners with 6 V. Through its 6 Br, Mg2 shares faces with 2 V. Through its 6 Br, V shares a face with 1 Mg, and corners with 3 Mg. That count leaves out Rb.", "Occupations of the d shells' natural orbitals, out of 1 for each spin, with U = 1 eV on V: V, majority 0.99 × 3, 0.17 × 2 and minority 0.13 × 2, 0.04 × 3."]}, "run_times": {"relaxation_and_ground_state": ["The learned potential PET-OMat, first guess at the structure, which DFT may not use (20 atoms): 9 s on 4 vCPUs (AMD EPYC).", "r²SCAN+U+rVV10 single point, 3 runs (20 atoms, spin-polarised): from 26 s (16 k-points, light settings) to 36 s (25 k-points) on 4 vCPUs (Intel Xeon), summing to 94 s.", "r²SCAN+U+rVV10 single point, 10 runs (spin-polarised): from 12 s (40 atoms, 16 k-points, light settings) to 93 s (40 atoms, 64 k-points) on 16 vCPUs (Intel Xeon), summing to 4.7 min.", "r²SCAN+U+rVV10 relaxation (20 atoms, 25 k-points, spin-polarised, 6 steps): 28 s on 16 vCPUs (Intel Xeon).", "r²SCAN+U+rVV10 single point (20 atoms, 16 k-points, light settings): 40 s on 4 vCPUs (Intel Xeon).", "r²SCAN+U+rVV10 single point with band energies, 2 runs (40 atoms, 64 k-points, spin-polarised): 2.5 min (bands at 33 k-points) and 3.2 min (bands at 38 k-points) on 16 vCPUs (Intel Xeon).", "Together these used 3.0 vCPU-hours."]}}